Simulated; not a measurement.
{"formula": "Na2GaCrF8", "space_group": "Cmmm", "property": "effective masses", "method": {"name": "r²SCAN+U without spin–orbit coupling or phonons, as the bare bands' conductivity masses, averaged over each edge's carriers at 300 K", "program": "The DFT code and BoltzTraP2 26.3.1"}, "notes": ["A carrier's mass is the harmonic mean over directions.", "The distance to the next band is the least at one k-point, among the states within 0.1 eV of the edge.", "A density-of-states mass is that of one band with both spins which would hold as many carriers.", "The moments are held in their order, which a real crystal may have lost at 300 K. Another order, even of nearly the same energy, can halve or double a heavy mass.", "Values are capped at 50 mₑ. A heavier mass is only rough, and the interpolation's noise can make it far too light.", "These masses can depend strongly on the U, and with the same U two codes differed by a quarter in one of our tests. Real carriers in such a crystal may hop as small polarons, which are left out.", "Coordinates of k are in the reciprocal axes of the conventional cell.", "The remaining notes are on the crystal's structure and ground state.", "In our tests on five chlorides and bromides, the gap in r²SCAN with a U was up to 1.5 eV too narrow. We have tested no fluoride, whose gap may be several eV too narrow.", "r²SCAN+U can choose the wrong magnetic order, or give one to a crystal that really has none."], "caution": "Some of these results are doubtful; see the notes after them.", "values": {"electron_mass_mₑ": 5.9, "electron_masses_by_direction_mₑ": {"along c": 2.1, "along b": "over 50", "along a": "over 50"}, "electron_density_of_states_mass_mₑ": 9.7, "effective_density_of_conduction_states_at_300_K_per_cm3": 7.6e+20, "conduction_bottom_at": "near k = (0, 0.42, 0.5)", "distance_to_the_next_conduction_band_of_its_spin_eV": 0.72, "distance_to_the_conduction_bottom_of_the_other_spin_eV": 0.88, "hole_mass_mₑ": "over 50", "hole_masses_by_direction_mₑ": {"along a": 31, "along b": "over 50", "along c": "over 50"}, "hole_density_of_states_mass_mₑ": 20, "effective_density_of_valence_states_at_300_K_per_cm3": 2.3e+21, "valence_top_at": "zone-boundary point k = (0, 1, 0)", "distance_to_the_next_valence_band_of_its_spin_eV": 0.0, "distance_to_the_valence_top_of_the_other_spin_eV": 1.96}, "structure": {"cell": {"a": 6.852, "b": 7.132, "c": 6.123}, "sites": [["Na", "4k", 0, 0, 0.2495], ["Ga", "2b", 0.5, 0, 0], ["Cr", "2c", 0.5, 0, 0.5], ["F", "4g", 0.2348, 0, 0], ["F", "4h", 0.2279, 0, 0.5], ["F", "8n", 0, 0.3267, 0.2503]], "relaxed_in": "r²SCAN+U (U = 1 eV on Cr)", "starting_structure": "a calculated one from the Alexandria database"}, "ground_state": {"method": "r²SCAN+U", "program": "dft", "energy_above_hull_meV_per_atom": 34, "magnetic_order": "ferromagnetic", "kind_of_order_is_decided_in_this_method": false}, "notes_on_the_results": {"notes": ["Electrons, whose edge lies at a point near k = (0, 0.42, 0.5): 2.06 mₑ along c, 61 along b and 500 along a, with a harmonic mean of 5.95. Their density-of-states mass, that of one band with both spins which would hold as many carriers as all their valleys do, is 9.75 mₑ. At the edge's own wavevector, the next band of its spin lies 0.92 eV higher. Among the states within 0.1 eV of the edge, that vertical distance falls to about 0.72 eV. The other spin's edge lies about 0.88 eV higher.", "Holes, whose edge lies at the zone-boundary point k = (0, 1, 0): 30.6 mₑ along a, 88 along b and 230 along c, with a harmonic mean of 62. Their density-of-states mass, that of one band with both spins which would hold as many carriers as all their valleys do, is 20.2 mₑ. At the edge's own wavevector, the next band of its spin lies 0.11 eV lower. Among the states within 0.1 eV of the edge, that vertical distance falls to zero. The other spin's edge lies about 1.96 eV lower.", "The remaining notes are on the crystal's structure and ground state.", "The magnetic order is undecided, since the lowest states are too close to rank with confidence.", "The gap depends on the order: in r²SCAN+U and on the same k-points, another state, with opposed spins and no net moment, has a gap that is 0.11 eV wider."], "on_the_method": {"known_error": "We have no test on magnets or on bands as narrow as its electrons' and holes', whose masses depend strongly on the functional and the U, and whose real carriers often hop as small polarons."}}, "run_times": {"this_property": ["r²SCAN+U single point with band energies, 5 runs (12 atoms, 256 k-points, spin-polarised): from 12 s (bands at 37 k-points) to 28 s (bands at 289 k-points) on 16 vCPUs (Intel Xeon), summing to 91 s.", "r²SCAN+U single point with band energies (12 atoms, 256 k-points, bands at 1 k-point, spin-polarised): 39 s on 4 vCPUs (Intel Xeon).", "BoltzTraP2, band interpolation and Boltzmann transport (12 atoms, 3 bands, 361 irreducible k-points): 7 s on 4 vCPUs (AMD EPYC).", "Together these used 27 vCPU-minutes."]}}